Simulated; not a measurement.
{"formula": "SrCu5Ge2", "space_group": "Immm", "property": "electric field gradients and quadrupole couplings", "method": {"name": "r²SCAN", "program": "dft", "known_error": "In our tests on 74 crystals, 83 quadrupole couplings of various elements lay typically 10% from the measured ones, and within 25% four times in five, though small ones can be far off."}, "notes": ["The gradients are for atoms at rest. Vzz is the tensor's principal value of largest size. A coupling is the size of eQVzz/h, for the isotope's tabulated quadrupole moment Q (Stone, IAEA, INDC(NDS)-0833, 2021). A site's number counts its element's sites in the structure's order."], "caution": "Some of these results are doubtful; see the notes after them.", "values": {"sites": {"Sr": {"Vzz_1e21_V_per_m2": -2.86, "asymmetry": 0.56, "isotope": "87Sr", "quadrupole_coupling_size_MHz": 21.1, "highest_NQR_line_MHz": 3.42}, "Cu1": {"Vzz_1e21_V_per_m2": 4.21, "asymmetry": 0.24, "Vzz_axis": "along b", "isotope": "63Cu", "quadrupole_coupling_size_MHz": 22.4, "highest_NQR_line_MHz": 11.3}, "Cu2": {"Vzz_1e21_V_per_m2": -1.94, "asymmetry": 0.59, "Vzz_axis": "along b (towards a neighbouring Cu)", "isotope": "63Cu", "quadrupole_coupling_size_MHz": 10.3, "highest_NQR_line_MHz": 5.46}, "Ge": {"Vzz_1e21_V_per_m2": -5.34, "asymmetry": 0.27, "isotope": "73Ge", "quadrupole_coupling_size_MHz": 25.3, "highest_NQR_line_MHz": 4.2}}}, "structure": {"cell": {"a": 4.046, "b": 6.761, "c": 9.437}, "sites": [["Sr", "2a", 0, 0, 0], ["Cu", "2d", 0.5, 0, 0.5], ["Cu", "8l", 0, 0.1769, 0.3592], ["Ge", "4j", 0.5, 0, 0.2518]], "relaxed_in": "r²SCAN", "starting_structure": "a calculated one from the Alexandria database"}, "ground_state": {"method": "r²SCAN", "program": "dft", "energy_above_hull_meV_per_atom": 109, "magnetic_order": "none"}, "notes_on_the_results": {"notes": ["By Löwdin's projections, Cu1's d orbitals hold 9.74 electrons, and dxy + dx²−y² − (dxz + dyz)/2 − dz² is −0.06, with z along the axis of Vzz; Cu2's d orbitals hold 9.74 electrons, and dxy + dx²−y² − (dxz + dyz)/2 − dz² is +0.04, with z along the axis of Vzz. These counts move charge from anions to cations, so they compare only between sites with like neighbours, and to about 0.03 electron. A positive imbalance makes Vzz more positive, but uneven p orbitals, which aren't counted, often outweigh it.", "At Sr and Ge, a coarser mesh of k-points may change the gradient by up to a quarter, or by 0.04 × 10²¹ V/m² where it is small."]}, "run_times": {"this_property": ["r²SCAN single point with electric field gradients, 2 runs (8 atoms): 19 s (1,536 k-points) and 26 s (2,880 k-points) on 16 vCPUs (AMD EPYC).", "r²SCAN single point (8 atoms, 720 k-points): 39 s on 4 vCPUs (AMD EPYC).", "Together these used 15 vCPU-minutes."]}}